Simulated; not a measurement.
{"formula": "La5TeS4", "space_group": "Immm", "property": "optical response and colour of a metal", "method": {"name": "r²SCAN+rVV10", "program": "dft", "known_error": "In our tests on 21 metals, its reflectance near 633 nm missed the measured one by 4 percentage points in the median, but by 19 to 28 in copper, TiN and AuAl₂, and in an earlier test by 38 in VN."}, "notes": ["The spectrum is that of independent particles, without local fields or spin–orbit coupling. The free electrons' damping isn't calculated, but taken as 0.1 eV. The transitions between bands are smeared by 0.1 eV, and their lifetimes, which would smooth peaks and dips, are left out.", "A reflectance is a flat surface's at normal incidence, and the colour is that of its mirror reflection in daylight. They and ε are means over polarisations. The film is free-standing and has that mean ε, and the sunlight is AM1.5G. The sphere is far smaller than the wavelength, and a value for a range is a mean over photon energy. The dip is the lowest clear local minimum from 390 to 750 nm, and its place is only rough.", "r²SCAN+rVV10 misplaces the f levels of La, so the transitions from or to them are unreliable.", "The lowest plasmon is taken as the first energy at which ε₁ rises through zero with an ε₂ under 2, or under 5 if that zero is sharp. The strongest peak of energy loss can lie far higher. Over 8 eV ε₁ often grazes zero, so the plasmon can be many eV wide, and another zero could have counted. Its energy hasn't been tested against measurement."], "structure": {"cell": {"a": 4.208, "b": 6.025, "c": 21.253}, "sites": [["La", "2a", 0, 0, 0], ["La", "4i", 0, 0, 0.1991], ["La", "4i", 0, 0, 0.3885], ["Te", "2d", 0.5, 0, 0.5], ["S", "4j", 0.5, 0, 0.1007], ["S", "4j", 0.5, 0, 0.295]], "relaxed_in": "r²SCAN+rVV10", "starting_structure": "a calculated one from the Alexandria database"}, "values": {"unscreened_plasma_energy_of_free_electrons_eV": 4.86, "least_unscreened_plasma_energy_over_polarisations_eV": 4.53, "polarisation_of_plasmon_and_onset": "along b", "lowest_plasmon_eV": 11.46, "interband_onset_eV": null, "reflectance_percent": {"450 nm": 19, "550 nm": 18, "633 nm": 51, "650 nm": 57}, "permittivity_at_633_nm": {"ε1": -2.2, "ε2": 2.2}, "dip_in_reflectance": {"wavelength_nm": 400, "reflectance_percent": 10}, "interband_ε2": {"0.5 eV": 26, "0.75 eV": 8.7, "1 eV": 4.4, "1.25 eV": 2.8, "1.5 eV": 2.3, "2 eV": 1.8, "3 eV": 2.0, "5 eV": 5.6}, "plasmonic_quality_−ε1/ε2_at_633_nm": 1.0, "colour_CIELAB": {"L*": 57, "a*": 23, "b*": 12, "C*": 26}, "sunlight_absorbed_by_an_opaque_piece_percent": 41, "daylight_through_a_10_nm_film_percent": 75, "width_of_hyperbolic_range_eV": 0.0, "absorption_of_a_small_sphere_in_water_um2_per_um3": {"400 to 700 nm": 38, "700 to 1350 nm": 15}, "mean_interband_ε2_from_800_to_2500_nm": 6.8}, "ground_state": {"method": "r²SCAN+rVV10", "program": "dft", "energy_above_hull_meV_per_atom": 53, "magnetic_order": "none"}, "notes_on_the_results": {"notes": ["The free electrons' plasma energy is 4.86 eV (4.9 along a, 5.1 along b and 4.5 along c). The plasmon is given for light polarised along b, where the crystal conducts best. That polarisation's ε₁ first rises through zero at 2.16 eV, but with an ε₂ of 2.3 that is too damped to count as a plasmon. With such a loss a zero counts only if its width is under a fifth of its energy, and this one's width is 0.52 eV. The lowest zero that is sharp, or has little loss, is the plasmon at 11.46 eV.", "Up to 8 eV, the mean ε₂ of the transitions between bands has local peaks of 3.6 at 2.5 eV and 8.5 at 6.0 eV. For light polarised along b, the ε₂ of the transitions between bands is already over 1 at 0.3 eV, the lowest energy that is looked at, so no onset is given. A clear window, in which it stays under 1 just above the plasmon, is looked for only where the plasmon lies under 5 eV.", "At 633 nm, depending on the polarisation, it reflects 53% along a, 47% along b and 53% along c, a contrast of 6 points.", "Between 0.5 and 5 eV, a small sphere of it in water absorbs with its most prominent peak at 1.87 eV, where its cross-section for each volume is 85 μm² per μm³ and ε is −3.3 + 2.1i for the polarisation that absorbs most. The sphere's plasmon needs ε₁ near −3.5 and a small ε₂.", "From 7.78 eV to 7.87 eV, ε₁ is negative for one polarisation and positive for another, and that is the widest of several such stretches. But to count as hyperbolic it has to be larger in size than ε₂ in both, and no such range is 0.05 eV wide. Within that stretch it comes nearest at 7.83 eV, where ε is 0.26 + 7.3i along a, −0.30 + 7.2i along b and −0.16 + 7.2i along c."]}, "run_times": {"this_property": ["r²SCAN+rVV10 single point with independent-particle optics (10 atoms, 200 k-points, 184 bands, k·p interpolation between the k-points): 2.3 min on 4 vCPUs (AMD EPYC)."]}}